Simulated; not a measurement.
{"formula": "K3Bi2ScSe6", "space_group": "C2/m", "property": "relaxed structure and formation energy", "method": {"name": "r²SCAN+rVV10", "program": "dft"}, "notes": ["A learned potential took the relaxation's first steps, and DFT finished it. No distortion of lower symmetry was looked for, except any that an order of spins or orbitals brings, so the crystal may be unstable against one.", "The values with spin–orbit coupling rest on a further run, with no atom moved. All the others leave it out. In our tests on four compounds of Pb, formation energies lay 0.12 eV per atom below measured enthalpies on average without the coupling, and 0.03 below with it.", "The hull is built from a list of measured and predicted phases of these elements, in the same method. Most of those were relaxed by a learned potential and then loosely by DFT, which in a few left the potential's cell as it was.", "In our tests the cohesive energies of 22 transition metals missed by 0.4 eV per atom on average, and a compound carries its elements' errors in proportion.", "Without spin–orbit coupling, which lowers free atoms of Tl, Pb, Bi and Po, the cohesive energy is too high.", "A label such as K1 counts that element's sites, in the structure's order.", "The formation energy is relative to bcc K, rhombohedral Bi, hcp Sc (ferromagnetic in r²SCAN+rVV10, unlike the real metal; the moments lower that metal by about 40 meV per Sc atom) and trigonal Se.", "Our list of phases has no other structure of this formula, so none was compared.", "Without spin–orbit coupling, the gap in r²SCAN+rVV10 of a compound of Pb, Bi or Po can be far wider than the real one, as it is in PbTe and Bi₂Te₃.", "With spin–orbit coupling a gap in r²SCAN+rVV10 is usually too narrow, so it needn't be nearer the real one than the gap without."], "values": {"formation_energy_eV_per_atom": -1.245, "energy_above_hull_meV_per_atom": 5, "cohesive_energy_eV_per_atom": 3.6, "band_gap_eV": 2.02, "gap_is_direct": false, "least_direct_gap_eV": 2.11, "density_g_per_cm3": 5.11, "volume_Å3_per_atom": 28.56, "magnetic_order": "none", "formation_energy_with_spin_orbit_eV_per_atom": -1.192, "band_gap_with_spin_orbit_eV": 1.47, "least_direct_gap_with_spin_orbit_eV": 1.57, "dimensions_of_bonding": 3, "is_polar": false, "nearest_neighbours_Å": {"Sc–Se": 2.76, "Bi–Se": 2.94, "K–Se": 3.22}, "neighbours": {"K1": "6 Se (4 at 3.22 and 2 at 3.37 Å) [KSe₆ octahedron, angles 75 to 105°]", "K2": "6 Se (2 at 3.23, 2 at 3.26 and 2 at 3.32 Å) [KSe₆ octahedron, angles 75 to 102°]", "Bi": "6 Se at 2.94 Å [BiSe₆ octahedron, angles 82 to 94°]", "Sc": "6 Se (4 at 2.76 and 2 at 2.77 Å) [ScSe₆ octahedron]", "Se1": "1 Sc at 2.77 Å, 2 Bi at 2.94 Å and 3 K (2 at 3.26 and 1 at 3.37 Å)", "Se2": "1 Sc at 2.76 Å, 2 Bi at 2.94 Å and 3 K (1 at 3.22, 1 at 3.23 and 1 at 3.32 Å)"}, "lowest_mixture_of_other_formulas": [{"formula": "KBiSe2", "space_group": "R-3m", "share_of_atoms": 0.667, "formation_energy_eV_per_atom": -0.928}, {"formula": "KScSe2", "space_group": "R-3m", "share_of_atoms": 0.333, "formation_energy_eV_per_atom": -1.891, "structure_is_by_analogy": true}], "energy_above_that_mixture_meV_per_atom": 5}, "structure": {"cell": {"a": 7.243, "b": 12.543, "c": 7.923, "beta": 107.78}, "sites": [["K", "2a", 0, 0, 0], ["K", "4g", 0, 0.327, 0], ["Bi", "4h", 0, 0.1658, 0.5], ["Sc", "2d", 0, 0.5, 0.5], ["Se", "4i", 0.2561, 0, 0.7095], ["Se", "8j", 0.226, 0.3429, 0.7071]], "relaxed_in": "r²SCAN+rVV10", "before_relaxation": {"source": "a calculated one from the Alexandria database", "space_group": "C2/m", "cell": {"a": 7.329, "b": 12.697, "c": 8.055, "beta": 107.71}, "sites": [["K", "2a", 0, 0, 0], ["K", "4g", 0, 0.3274, 0], ["Bi", "4h", 0, 0.1659, 0.5], ["Sc", "2d", 0, 0.5, 0.5], ["Se", "4i", 0.2555, 0, 0.706], ["Se", "8j", 0.2249, 0.3432, 0.7045]]}}, "notes_on_the_results": {"notes": ["Through its 6 Se, Bi shares edges with 3 Bi and 3 Sc. Through its 6 Se, Sc shares edges with 6 Bi. That count leaves out K.", "No moments survive from a start with parallel spins.", "The band gap is indirect, from the zone-boundary point k = (0.5, 0.5, 0) to the zone-boundary point k = (0, 0, 0.5). The least direct gap lies at the zone-boundary point k = (0, 0, 0.5). Here k is in the reciprocal axes of the conventional cell."], "on_the_method": {"known_error": "On compounds with a large volume per atom in our tests, it missed measured formation enthalpies by 0.06 eV per atom and volumes by 1.7% on average. Its competing phases and elements may have used any of our builds. Put on one zero, their energies agreed within 0.13 meV per atom in nine of ten, but about one magnetic run in fifty ended in another state."}}, "run_times": {"relaxation_and_ground_state": ["The learned potential PET-MAD, first guess at the structure, which DFT may not use (12 atoms): 13 s on 4 vCPUs (AMD EPYC).", "r²SCAN+rVV10 single point, 2 runs (12 atoms): 14 s (3×3×3 k-mesh) and 29 s (30 k-points, spin-polarised) on 4 vCPUs (Intel Xeon).", "r²SCAN+rVV10 single point (12 atoms, 5×5×5 k-mesh): 17 s on 16 vCPUs (Intel Xeon).", "r²SCAN+rVV10 relaxation (12 atoms, 30 k-points, 5 steps): 13 s on 16 vCPUs (Intel Xeon).", "r²SCAN+rVV10 single point with band energies, 2 runs (12 atoms, 30 k-points): 13 s (bands at 32 k-points) and 14 s (bands at 70 k-points) on 16 vCPUs (Intel Xeon).", "r²SCAN+rVV10+SOC single point with band energies, 2 runs (12 atoms, 3×3×3 k-mesh): 16 s (bands at 9 k-points) and 16 s (with a search for the band edges over many further k-points) on 16 vCPUs (Intel Xeon).", "Together these used 27 vCPU-minutes."]}}